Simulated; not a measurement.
{"formula": "PtSn", "space_group": "P6_3/mmc", "property": "relaxed structure and ground state", "method": {"name": "PBEsol", "program": "dft", "in_general": "The crystal is relaxed with density functional theory in a plane-wave PAW code, using PBEsol, a GGA functional, with spin. DFT starts from a learned potential's guess (PET-MAD or PET-OMat) where that lies near the starting structure, and from the starting structure too where the guess goes far. A few collinear magnetic orders are tried wherever a moment survives, and the relaxation keeps the starting symmetry unless such an order lowers it. All this is at 0 K, for perfectly ordered crystals, without zero-point energy, spin–orbit coupling, a Hubbard U or long-range dispersion forces."}, "values": {"volume_Å3_per_atom": 20.03, "density_g_per_cm3": 13.01, "formation_energy_eV_per_atom": -0.587, "band_gap_eV": 0.0, "magnetic_order": "none"}, "structure": {"cell": {"a": 4.124, "c": 5.439}, "sites": [["Pt", "2a", 0, 0, 0], ["Sn", "2c", "1/3", "2/3", 0.25]], "relaxed_in": "PBEsol", "starting_structure": "a measured one from the Crystallography Open Database", "before_relaxation": {"space_group": "P6_3/mmc", "cell": {"a": 4.108, "c": 5.45}, "sites": [["Pt", "2a", 0, 0, 0], ["Sn", "2c", "1/3", "2/3", 0.25]]}}, "measured": ["Measured at an unlisted temperature: a = 4.108 Å and c = 5.450 Å (Durussel et al., Journal of Alloys and Compounds 215, 175, 1994; COD 1539840). The relaxed volume is 0.6% larger."], "notes_on_the_results": {"notes": ["Relaxed PtSn: space group P6_3/mmc, 4 atoms in the primitive cell, 20.03 Å³ per atom, 13.01 g/cm³", "Neighbours: Pt has 2 Pt at 2.72 Å and 6 Sn at 2.74 Å. Sn has 6 Pt at 2.74 Å. The shortest Sn–Sn distance is 3.61 Å.", "Formation energy: −0.587 eV per atom, from fcc Pt (space group Fm-3m) and white Sn (space group I4_1/amd; PBEsol puts this form 26 meV per atom lower than grey Sn).", "Magnetism: no moments. No lower state came from starting with parallel spins.", "Band gap (PBEsol): none, so it is a metal. The density of states at the Fermi level, averaged over about 0.1 eV, is 0.36 per eV per atom."]}, "run_times": {"this_calculation": ["PBEsol single point, 4 runs (4 atoms): from 3 s (180 k-points, spin-polarised) to 3 s (567 k-points, spin-polarised, light settings) on 4 vCPUs (AMD EPYC), summing to 12 s.", "PBEsol relaxation, 2 runs (4 atoms): 4 s (567 k-points, 4 steps) and 11 s (3,072 k-points, 5 steps) on 4 vCPUs (AMD EPYC).", "PBEsol single point with band energies (4 atoms, 700 k-points, bands at 218 k-points): 6 s on 4 vCPUs (AMD EPYC).", "Together these used 2.2 vCPU-minutes."]}}